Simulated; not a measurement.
{"formula": "Sr2Au4InSn3", "space_group": "P-4m2", "property": "orbital make-up of the electronic states", "method": {"name": "r²SCAN, with Löwdin's projections of the states", "program": "our DFT code", "known_error": "In our tests on 61 crystals, our DFT code and VASP agreed within 0.05 eV on a centre and 1 point on a share nine times in ten, but another choice of orbitals often changes a share by 10 to 60% of itself, and typically moves a centre by 0.1 eV, or by 0.3 for an early metal's d and 0.7 for a metal's p."}, "notes": ["Our DFT code projects the states on free atoms' orbitals, made orthogonal by Löwdin's method, and our own script averages over energy, so counts and shares are approximate.", "A shell's centre is the mean energy of the middle 80% of its filled states, over all its element's atoms, and its marks are the means around their 10% and 90% points. Its count includes its share of the bonds, so a formally empty shell has one too.", "Energies are from the Fermi level, and states are counted down to −12 eV, or −17 for In 5s, In 5p, Sn 5s and Sn 5p. A shell may have gaps between its marks, so its centre is a mean and needn't be a level. Weight in a distant band can pull a mark far out, and the centre too.", "Densities of states are of both spins, and are converged to about 5%, except beside narrow peaks and in dips. Those at the Fermi level are averaged over about 0.1 eV, so beside a steep edge they take in its tail.", "The rest of the states lies in shells that aren't named, such as most elements' outer s, or in no orbital, as between the atoms. Most metals' empty p shells aren't projected on, so their neighbours' counts and shares take in part of that weight.", "The empty d shell of Sr is projected on for the shares, and not for the counts.", "The d shell of Sr is wide enough to take in part of the neighbours' states, so its weight at the Fermi level can be too high.", "These states are calculated without spin–orbit coupling, which would split Au 5d, In 5p and Sn 5p."], "values": {"filled_shells": {"Au 5d": {"electrons_per_atom": 9.7, "centre_eV": -4.97, "lower_mark_eV": -5.9, "upper_mark_eV": -3.7}, "In 5s": {"electrons_per_atom": 1.4, "centre_eV": -5.54, "lower_mark_eV": -8.7, "upper_mark_eV": -1.5}, "In 5p": {"electrons_per_atom": 2.4, "centre_eV": -3.11, "lower_mark_eV": -7.8, "upper_mark_eV": -0.4}, "Sn 5s": {"electrons_per_atom": 1.6, "centre_eV": -7.51, "lower_mark_eV": -9.5, "upper_mark_eV": -2.1}, "Sn 5p": {"electrons_per_atom": 3.2, "centre_eV": -2.98, "lower_mark_eV": -6.1, "upper_mark_eV": -0.5}}, "states_at_the_fermi_level_per_eV_per_atom": 0.38, "mean_states_per_eV_per_atom_in_ranges_from_the_fermi_level": {"−1.5 to 0 eV": 0.44, "−0.3 to 0 eV": 0.4, "0 to 0.3 eV": 0.37, "0 to 1.5 eV": 0.32}, "shares_at_the_fermi_level_percent": {"Sn 5p": 39, "Sr 4d": 21, "In 5p": 11, "Au 5d": 11, "Sn 5s": 4, "In 5s": 3, "the rest": 11}, "states_at_the_fermi_level_per_eV_per_atom_of_its_element": {"Sr 4d": 0.4, "Au 5d": 0.1, "In 5s": 0.11, "In 5p": 0.42, "Sn 5s": 0.054, "Sn 5p": 0.5}}, "structure": {"cell": {"a": 4.693, "c": 11.348}, "sites": [["Sr", "2g", 0, 0.5, 0.2395], ["Au", "1a", 0, 0, 0], ["Au", "1b", 0.5, 0.5, 0], ["Au", "2g", 0, 0.5, 0.6351], ["In", "1c", 0.5, 0.5, 0.5], ["Sn", "1d", 0, 0, 0.5], ["Sn", "2g", 0, 0.5, 0.8715]], "relaxed_in": "r²SCAN", "starting_structure": "a calculated one from the Alexandria database"}, "ground_state": {"method": "r²SCAN", "program": "our DFT code", "energy_above_hull_meV_per_atom": 0, "magnetic_order": "none"}, "notes_on_the_results": {"notes": ["Within 1.5 eV of the Fermi level the density of states, per eV and atom and averaged over about 0.1 eV, is highest (0.49) at −1.00 eV. It stays above half of that from −2.88 to +1.38 eV, which reaches beyond those 1.5 eV. Within 1.5 eV of the Fermi level it is lowest (0.15) at the upper end of that range."]}, "run_times": {"this_property": ["Our DFT code, r²SCAN single point with density of states, 2 runs (10 atoms, 192 k-points, 1,176-point k-mesh for the density of states): 40 to 42 s each on 16 vCPUs (AMD EPYC).", "Of these, the runs added for the analysis of the shells (methods run: r²SCAN) used 11 vCPU-minutes.", "Of these, the runs added for the analysis of the Fermi level (methods run: r²SCAN) used 11 vCPU-minutes.", "A calculation may also rest on runs that weren't added for it."]}}